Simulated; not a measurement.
{"material": "Fm-3m Pt(100) on Pm-3m TiTc(100)", "family": "joints between two conductors", "design": {"substrate": "TiTc", "film": "Pt", "fit": 1}, "method": "One abrupt interface between two stoichiometric slabs in vacuum, at 0 K, with the film strained to the substrate. Indices are on the axes of each space group's standard setting. Each crystal was relaxed beforehand in r²SCAN+rVV10 in VASP. The learned potential PET-MAD ranked its faces and endings, and with D3 chose the arrangement, and but for magnetic metals and some other magnets set the film's thinning and inner displacements and each slab's far face, which DFT holds as they are. r²SCAN+rVV10 in our DFT code (PAW, 480 eV, dipole correction) relaxed up to 6 Å on each side of the interface, and the same atoms of each slab alone, for up to three pairs of endings. The values are those of the pair with the highest work of separation less the cost of its two cuts, which is the potential's less what the bare slabs gain in DFT.", "check_against_measurements": {"summary": "The works were compared with published values for 30 pairs. The 6 pairs of solid elements, whose values rest on estimated surface energies, were 0.27 J/m² off (root mean square), but the 24 of a metal on a carbide, nitride or boride, mostly measured as liquid drops and then raised by 28% (the median by which the solid metals' calculated surface energies exceed their liquids' measured surface tensions), were 1.3 J/m² too high on average, and their differences hardly beat predicting none (1.15 against 1.26 J/m²). The work functions of 41 faces, nearly all of elements, were 0.31 eV off, and 0.11 eV too low on average. Works between other compounds, and the distance, are unchecked. About a fifth of the library was added after this comparison: most of its magnets, ordered alloys and semimetals, every crystal of over 24 atoms, and those with Pr, Nd or a noble gas.", "properties": {"work of separation": {"bar": "missed, with an error in a change of 1.18 J/m², against a bar of 0.45 and 1.44 for predicting no change", "least_change_taken_as_resolved": "1.45 J/m²"}, "contact potential": {"bar": "missed, with an error in a change of 0.41 eV, against a bar of 0.30 and 0.82 for predicting no change", "least_change_taken_as_resolved": "0.45 eV"}}}, "warnings": ["Nothing tests how far the two crystals would react in time, or whether this interface could be grown. Other faces, endings or oxygen contents can give very different values."], "substrate": {"formula": "TiTc", "space_group": "Pm-3m", "lattice_lengths_A": [3.088, 3.088, 3.088], "face": "(100)", "cells_in_the_ending": 1, "outer_planes_before_relaxing": "Ti, Tc at 1.5 Å", "on_the_relaxed_bare_face": "each element's outermost atom lies at a depth of 0.0 Å for Ti and 1.3 Å for Tc", "bare_work_function_eV": 3.35}, "film": {"formula": "Pt", "space_group": "Fm-3m", "lattice_lengths_A": [3.935, 3.935, 3.935], "face": "(100)", "cells_in_the_ending": 1, "outer_planes_before_relaxing": "Pt, Pt at 2.0 Å", "note": "The lattice lengths are the unstrained crystal's, and the bare levels the strained film's.", "bare_work_function_eV": 5.83}, "fit": "5 cells of Pt(100) on 4 of TiTc(100), with [031] along [010], in 38.1 Å² and 62 atoms; the film is strained by −0.7% and −0.7% in the plane and +1.3% along its normal", "values": {"work_of_separation_J_per_m2": 5.91, "shortest_distance_across_A": 2.51, "contact_potential_eV": 2.48}, "standard_errors": {}, "definitions": {"work_of_separation_J_per_m2": "The energy to part the interface into two relaxed slabs, with the film still strained.", "shortest_distance_across_A": "The shortest distance between an atom of the substrate and one of the film.", "contact_potential_eV": "The film's work function less the substrate's, on the bare faces that join."}, "search": ["the learned potential PET-MAD, with D3's dispersion, relaxed 32 placings of 2 pairs of endings, and has a work of separation of 6.01 J/m² for this one", "TiTc ends, before relaxing and in one cell of its face, in Ti, Tc at 1.5 Å"], "other_endings": ["in the same DFT with TiTc ending in Tc, Ti at 1.5 Å, which ranks 0.85 J/m² behind: contact potential +1.66 eV and work of separation 4.87 J/m², with a bare work function of 4.17 eV for TiTc and Pt–Tc nearest across (its joined cell's furthest atom, of Tc, moved 0.44 Å)"], "bonding": "shortest distance across 2.51 Å (Pt–Ti, the film's atom first); contacts within 1.17 times their covalent radii and 0.7 Å of both atoms' shortest: Pt–Ti 44.6 per nm² at 2.51–2.82 Å, Pt–Tc 10.5 per nm² at 3.03 Å", "structure": {"cell_A": [[6.176, 0.0, 0.0], [0.0, 6.176, 0.0], [0.0, 0.0, 35.84]], "symbols": "Tc Ti Tc Ti Tc Ti Tc Ti Tc Ti Tc Ti Tc Ti Tc Ti Tc Ti Tc Ti Tc Ti Tc Ti Tc Ti Tc Ti Tc Ti Tc Ti Pt Pt Pt Pt Pt Pt Pt Pt Pt Pt Pt Pt Pt Pt Pt Pt Pt Pt Pt Pt Pt Pt Pt Pt Pt Pt Pt Pt Pt Pt", "substrate_atoms": 32, "positions_from_the_learned_potential_A": [[1.55, 1.55, 6.67], [0.0, 0.0, 8.02], [1.55, 1.54, 9.56], [6.17, 6.18, 11.13], [1.55, 1.54, 12.66], [0.0, 0.0, 14.21], [1.56, 1.54, 15.77], [0.01, 0.0, 17.33], [1.55, 4.63, 6.67], [0.0, 3.09, 8.02], [1.55, 4.63, 9.56], [6.17, 3.09, 11.13], [1.55, 4.64, 12.66], [0.0, 3.09, 14.15], [1.55, 4.64, 15.77], [0.01, 3.09, 17.05], [4.63, 1.55, 6.67], [3.09, 0.0, 8.02], [4.63, 1.54, 9.56], [3.09, 6.18, 11.13], [4.63, 1.54, 12.66], [3.09, 6.18, 14.22], [4.63, 1.53, 15.77], [3.1, 0.0, 17.27], [4.63, 4.63, 6.67], [3.09, 3.09, 8.02], [4.63, 4.63, 9.56], [3.09, 3.09, 11.13], [4.63, 4.63, 12.66], [3.09, 3.09, 14.21], [4.63, 4.64, 15.77], [3.1, 3.09, 17.32], [1.24, 0.62, 29.17], [1.86, 2.47, 27.23], [1.24, 0.62, 25.25], [1.85, 2.48, 23.25], [1.15, 0.67, 21.31], [1.36, 1.67, 18.76], [2.48, 4.32, 29.17], [3.1, 6.17, 27.23], [2.48, 4.32, 25.25], [3.1, 6.17, 23.28], [2.41, 4.23, 21.31], [3.1, 6.17, 19.76], [4.95, 5.56, 29.17], [5.57, 1.23, 27.23], [4.95, 5.56, 25.25], [5.58, 1.25, 23.25], [5.04, 5.49, 21.31], [4.77, 1.74, 18.76], [0.01, 3.09, 29.17], [0.63, 4.94, 27.23], [0.01, 3.09, 25.25], [0.61, 4.93, 23.25], [0.01, 3.08, 20.89], [1.43, 4.44, 18.76], [3.71, 1.85, 29.17], [4.33, 3.7, 27.23], [3.71, 1.85, 25.25], [4.34, 3.69, 23.25], [3.77, 1.95, 21.3], [4.83, 4.5, 18.76]], "relaxed_positions_A": [[1.55, 1.55, 6.67], [0.0, 0.0, 8.02], [1.55, 1.54, 9.56], [6.17, 6.18, 11.13], [1.55, 1.54, 12.64], [0.0, -0.0, 14.22], [1.56, 1.54, 15.75], [0.0, -0.0, 17.3], [1.55, 4.63, 6.67], [0.0, 3.09, 8.02], [1.55, 4.63, 9.56], [6.17, 3.09, 11.13], [1.55, 4.63, 12.64], [0.0, 3.09, 14.15], [1.55, 4.64, 15.75], [0.0, 3.09, 17.06], [4.63, 1.55, 6.67], [3.09, 0.0, 8.02], [4.63, 1.54, 9.56], [3.09, 6.18, 11.13], [4.63, 1.54, 12.64], [3.09, 6.18, 14.23], [4.63, 1.53, 15.75], [3.09, -0.0, 17.28], [4.63, 4.63, 6.67], [3.09, 3.09, 8.02], [4.63, 4.63, 9.56], [3.09, 3.09, 11.13], [4.63, 4.63, 12.64], [3.09, 3.09, 14.22], [4.62, 4.63, 15.75], [3.09, 3.09, 17.3], [1.24, 0.62, 29.18], [1.86, 2.47, 27.24], [1.24, 0.62, 25.26], [1.84, 2.48, 23.28], [1.14, 0.67, 21.34], [1.35, 1.65, 18.77], [2.47, 4.32, 29.18], [3.09, 6.17, 27.24], [2.48, 4.32, 25.26], [3.09, 6.18, 23.29], [2.42, 4.22, 21.34], [3.09, 6.18, 19.79], [4.94, 5.56, 29.18], [5.56, 1.23, 27.24], [4.95, 5.56, 25.26], [5.58, 1.25, 23.28], [5.04, 5.5, 21.34], [4.74, 1.74, 18.77], [0.0, 3.09, 29.18], [0.62, 4.94, 27.24], [0.0, 3.09, 25.26], [0.61, 4.92, 23.27], [0.0, 3.09, 20.87], [1.44, 4.43, 18.77], [3.71, 1.85, 29.18], [4.33, 3.7, 27.24], [3.71, 1.85, 25.26], [4.35, 3.69, 23.28], [3.77, 1.95, 21.34], [4.83, 4.52, 18.77]], "largest_force_eV_per_A": 0.014}, "run_times": ["structure search with the learned potential PET-MAD and D3 (62 atoms): 107 s on 16 vCPUs (Intel Xeon).", "r²SCAN+rVV10 relaxation of a slab in our DFT code, 5 runs (30 to 62 atoms): 54 to 699 s each on 16 vCPUs (Intel Xeon).", "r²SCAN+rVV10 single point of a slab in our DFT code, 5 runs (30 to 62 atoms): 60 to 199 s each on 16 vCPUs (Intel Xeon)."]}